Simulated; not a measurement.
{"formula": "Ba3Zr2MoO9", "space_group": "C2/m", "property": "a calculation that gave no result", "of": {"calculation": "the spins' linear response", "settings": {"transition": "Néel", "functional": "r2SCAN"}}, "method": {"name": "the spins' linear response, for the crystal as relaxed in r²SCAN+U (U = 2.7 eV on Mo)", "program": "dft"}, "notes": ["The remaining notes are on the crystal's structure and ground state.", "The gap in r²SCAN+U may be too narrow, but a U on Mo or W can also open a gap in a crystal that is really a metal.", "r²SCAN+U can choose the wrong magnetic order, or give one to a crystal that really has none.", "With a U, an order of the d orbitals can distort a crystal far more than it really does."], "structure": {"cell": {"a": 10.247, "b": 5.866, "c": 7.218, "beta": 90.68}, "sites": [["Ba", "2a", 0, 0, 0], ["Ba", "4i", 0.3328, 0, 0.6645], ["Zr", "4i", 0.3329, 0, 0.1695], ["Mo", "2c", 0, 0, 0.5], ["O", "2b", 0, 0.5, 0], ["O", "4e", 0.25, 0.25, 0], ["O", "4i", 0.169, 0, 0.3353], ["O", "8j", 0.0794, 0.2444, 0.6632]], "relaxed_in": "r²SCAN+U (U = 2.7 eV on Mo)", "starting_structure": "a calculated one from the Alexandria database"}, "ground_state": {"method": "r²SCAN+U", "program": "dft", "energy_above_hull_meV_per_atom": 1, "magnetic_order": "antiferromagnetic"}, "notes_on_the_results": {"notes": ["The calculation in r²SCAN gave no ordering temperature. The response leaves out the U with which the crystal was relaxed. In this calculation its electrons settled in a metallic state, which is probably not their lowest, so there are no values.", "The remaining notes are on the crystal's structure and ground state.", "The crystal's relaxation began in space group P-3m1 with 15 atoms in the primitive cell, and didn't keep that symmetry."]}, "run_times": {"this_calculation": ["r²SCAN single point (30 atoms, 45 k-points, spin-polarised, light settings): 18 s on 16 vCPUs (AMD EPYC)."]}}